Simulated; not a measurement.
{"formula": "Re", "space_group": "P6_3/mmc", "property": "a first look at the mean thermal expansion and, from orthorhombic up, each axis's", "method": {"name": "quasi-harmonic phonons in a learned potential, starting from the crystal as relaxed in r²SCAN", "program": "the learned potential PET-OMAD", "settings": {"potential": "PET-OMAD"}, "run_in": "PET-OMAD", "by_quantity": ["Grüneisen parameter: PET-OMAD, quasi-harmonic to first order, on a structure that the potential relaxed and DFT didn't, at 300 K", "heat capacity: PET-OMAD, quasi-harmonic to first order, at constant pressure, on a structure that the potential relaxed and DFT didn't, at 300 K", "linear thermal expansion: PET-OMAD, quasi-harmonic to first order, on a structure that the potential relaxed and DFT didn't, at 300 K; a mean over directions", "mean linear thermal expansion: PET-OMAD, quasi-harmonic to first order, on a structure that the potential relaxed and DFT didn't; a mean over directions"], "in_general": "The potential, not DFT, relaxes the crystal, whose phonons are calculated with it pulled and pushed. Grüneisen's relation gives the expansion, at the volume of 0 K. A potential's phonons can change erratically with strain. Which axis expands most is often wrong. The potential gives the forces and stresses. Our own scripts relax the crystal and take its compliance and force constants by finite differences, phonopy interpolates those, and the scripts sum over the modes.", "caveats": ["The phonons are on a dense mesh, with the crystal pulled and pushed a little. The axes are those of its cell in P6_3/mmc, with a = 2.75 and c = 4.44 Å. The values along them are very unsure: the length of our pulls alone can part two equivalent directions by 10 × 10⁻⁶/K, as it did when hcp Zr was treated as orthorhombic.", "In our test PET-OMAD ranked the axes rightly for only 11 of 22 crystals. It leaves out electrons, spins, defects, melting and other changes of phase, and any anharmonicity beyond the modes' shift with strain.", "This first-order formula was chosen here over the full quasi-harmonic one because it matched measured expansions better, and this crystal may have been among those compared."]}, "notes": ["Thermal expansion, quasi-harmonic to first order, in the learned potential PET-OMAD, which learned PBEsol. The potential itself relaxed the crystal, to 14.56 Å³ per atom, and every value here is for that structure, which DFT didn't relax. The phonons are on a dense mesh, with the crystal pulled and pushed a little. The axes are those of its cell in P6_3/mmc, with a = 2.75 and c = 4.44 Å. The values along them are very unsure: the length of our pulls alone can part two equivalent directions by 10 × 10⁻⁶/K, as it did when hcp Zr was treated as orthorhombic. In our test PET-OMAD ranked the axes rightly for only 11 of 22 crystals. It leaves out electrons, spins, defects, melting and other changes of phase, and any anharmonicity beyond the modes' shift with strain."], "caution": "Some of these results are doubtful; see the notes after them.", "values": {"mean_linear_thermal_expansion_at_300_K_by_a_learned_potential_in_10⁻⁶/K": 8.8, "mean_linear_thermal_expansion_from_300_to_1000_K_by_a_learned_potential_in_10⁻⁶/K": 9.0, "mean_Grüneisen_parameter_at_300_K_by_a_learned_potential": 3.12, "thermal_pressure_coefficient_at_300_K_by_a_learned_potential_in_MPa/K": 8.55, "Reuss_bulk_modulus_at_300_K_by_a_learned_potential_in_GPa": null, "heat_capacity_at_constant_pressure_at_300_K_by_a_learned_potential_in_J/(K·mol_of_atoms)": 24.7, "thermal_expansion_along_a_at_300_K_by_a_learned_potential_in_10⁻⁶/K": 8.5, "thermal_expansion_along_b_at_300_K_by_a_learned_potential_in_10⁻⁶/K": 8.5, "thermal_expansion_along_c_at_300_K_by_a_learned_potential_in_10⁻⁶/K": 9.5}, "structure": {"cell": {"a": 2.758, "c": 4.462}, "sites": [["Re", "2c", "1/3", "2/3", 0.25]], "relaxed_in": "r²SCAN", "starting_structure": "a measured one from the Crystallography Open Database"}, "notes_on_the_results": {"notes": ["At 300 K the mean linear coefficient is 8.8 × 10⁻⁶/K: 8.5 across c and 9.5 along c. The mean coefficient is 6.8 at 100 K, 8.5 at 200 K, 9.0 at 400 K, 9.0 at 500 K, 9.1 at 700 K, 9.1 at 1000 K and 9.1 at 1300 K, and averages 9.0 from 300 to 1000 K. The modes and the stiffness are kept as at 0 K, so a real crystal's coefficient usually rises further when hot.", "At 300 K the coefficient is the mean Grüneisen parameter, 3.12, times the heat capacity, 2.74 J/(K cm³), over three times the bulk modulus, 322.6 GPa by Reuss's bound, all at the volume that zero-point motion gives at 0 K. The first two multiply to the thermal pressure coefficient, by which the pressure rises at fixed volume: 8.55 MPa/K.", "The lowest third of the modes, at 95 cm⁻¹ on average, have a Grüneisen parameter of 3.18, and add 3.1 × 10⁻⁶/K to the mean coefficient. For the middle third (127 cm⁻¹) those are 3.13 and 3.0, and for the highest (168 cm⁻¹) 3.03 and 2.8.", "If the cell were held, the thermal pressure would grow by 8.53 across c and 8.58 along c, in MPa/K. The compliances that turn that into strain, at the volume of 0 K, are S₁₁ + S₁₂ = 1.88, S₁₃ = −0.88 and S₃₃ = 2.85 per TPa.", "Zero-point motion changes the static crystal's volume by +0.26%, and warming to 300 K by a further +0.60%. The bulk modulus, 316.3 GPa in the static crystal, rises with that, where a crystal's usually falls. So the 336.5 GPa that it comes to when warm isn't counted as a result, and the coefficients, which are divided by it, are less sure. The heat capacity at 300 K is 24.1 J/(K·mol of atoms) at constant volume, and 24.7 at constant pressure."]}, "run_times": {"this_calculation": ["The learned potential PET-OMAD, relaxation (2 atoms): 8 s on 4 vCPUs (AMD EPYC).", "The learned potential PET-OMAD, relaxation, and quasi-harmonic phonons in supercells (2-atom unit cell): 27 s on 4 vCPUs (AMD EPYC).", "Together these used 2.3 vCPU-minutes."]}}